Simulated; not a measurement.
{"formula": "CaPd3Ge", "space_group": "P4mm", "property": "orbital make-up of the electronic states", "method": {"name": "r²SCAN, with Löwdin's projections of the states", "program": "our DFT code", "known_error": "In our tests on 61 crystals, our DFT code and VASP agreed within 0.05 eV on a centre and 1 point on a share nine times in ten, but another choice of orbitals often changes a share by 10 to 60% of itself, and typically moves a centre by 0.1 eV, or by 0.3 for an early metal's d and 0.7 for a metal's p."}, "notes": ["Our DFT code projects the states on free atoms' orbitals, made orthogonal by Löwdin's method, and our own script averages over energy, so counts and shares are approximate.", "A shell's centre is the mean energy of the middle 80% of its filled states, over all its element's atoms, and its marks are the means around their 10% and 90% points. Its count includes its share of the bonds, so a formally empty shell has one too.", "Energies are from the Fermi level, and states are counted down to −12 eV, or −17 for Ge 4s and Ge 4p. A shell may have gaps between its marks, so its centre is a mean and needn't be a level. Weight in a distant band can pull a mark far out, and the centre too.", "Densities of states are of both spins, and are converged to about 5%, except beside narrow peaks and in dips. Those at the Fermi level are averaged over about 0.1 eV, so beside a steep edge they take in its tail.", "The rest of the states lies in shells that aren't named, such as most elements' outer s, or in no orbital, as between the atoms. Most metals' empty p shells aren't projected on, so their neighbours' counts and shares take in part of that weight.", "The empty d shell of Ca is projected on for the shares, and not for the counts.", "The d shell of Ca is wide enough to take in part of the neighbours' states, so its weight at the Fermi level can be too high."], "structure": {"cell": {"a": 4.103, "c": 5.508}, "sites": [["Ca", "1a", 0, 0, 0], ["Pd", "1b", 0.5, 0.5, 0.1428], ["Pd", "2c", 0.5, 0, 0.4747], ["Ge", "1b", 0.5, 0.5, 0.7152]], "relaxed_in": "r²SCAN", "starting_structure": "a calculated one, made by putting other elements into a structure from the Materials Project or the Crystallography Open Database and relaxing it with the learned potential PET-OMat"}, "values": {"filled_shells": {"Pd 4d": {"electrons_per_atom": 9.4, "centre_eV": -3.14, "lower_mark_eV": -4.8, "upper_mark_eV": -1.7}, "Ge 4s": {"electrons_per_atom": 1.5, "centre_eV": -9.25, "lower_mark_eV": -10.3, "upper_mark_eV": -2.9}, "Ge 4p": {"electrons_per_atom": 2.9, "centre_eV": -3.6, "lower_mark_eV": -5.5, "upper_mark_eV": -0.7}}, "states_at_the_fermi_level_per_eV_per_atom": 0.23, "mean_states_per_eV_per_atom_in_ranges_from_the_fermi_level": {"−1.5 to 0 eV": 0.38, "−0.3 to 0 eV": 0.2, "0 to 0.3 eV": 0.34, "0 to 1.5 eV": 0.43}, "shares_at_the_fermi_level_percent": {"Pd 4d": 33, "Ge 4p": 27, "Ca 3d": 11, "Ge 4s": 3, "the rest": 25}, "states_at_the_fermi_level_per_eV_per_atom_of_its_element": {"Ca 3d": 0.13, "Pd 4d": 0.13, "Ge 4s": 0.033, "Ge 4p": 0.31}}, "ground_state": {"method": "r²SCAN", "program": "our DFT code", "energy_above_hull_meV_per_atom": 20, "magnetic_order": "none"}, "notes_on_the_results": {"notes": ["Within 1.5 eV of the Fermi level the density of states, per eV and atom and averaged over about 0.1 eV, is highest (0.96) at the lower end of that range. Within 1.5 eV of the Fermi level it is lowest (0.20) at −0.20 eV."]}, "run_times": {"this_property": ["Our DFT code, r²SCAN single point with density of states, 2 runs (5 atoms, 567 k-points, 3,072-point k-mesh for the density of states): 47 s each on 4 vCPUs (AMD EPYC).", "Of these, the runs added for the analysis of the shells (methods run: r²SCAN) used 3.1 vCPU-minutes.", "Of these, the runs added for the analysis of the Fermi level (methods run: r²SCAN) used 3.1 vCPU-minutes.", "A calculation may also rest on runs that weren't added for it."]}}